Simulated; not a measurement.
{"formula": "BaZn2As2", "space_group": "Pnma", "property": "the gap and the moments in a hybrid functional", "method": {"name": "a hybrid functional, starting from the crystal as relaxed in r²SCAN", "program": "dft", "settings": {"hybrid": "B3LYP"}, "run_in": "B3LYP", "as_run": ["The DFT code calculated the crystal as relaxed in r²SCAN, with no atom moved, in B3LYP, which has 20% exact exchange at every range, with parameters fitted to molecules."], "in_general": "Bands and any moments are made self-consistent in the hybrid from the ground state's magnetic order, with atoms held and without spin–orbit coupling. The less a crystal screens, the more exact exchange it needs. In our tests against 125 nonmagnetic solids' measured gaps, HSE06 was mostly nearer where PBE0 gave under 5 eV, which averaged 0.5 too wide. PBE0 was nearer above. Beyond 6.5 eV both fell short. The DFT code gives the levels and the moments, and our own scripts find the band edges among them."}, "notes": ["The DFT code calculated the crystal as relaxed in r²SCAN, with no atom moved, in B3LYP, which has 20% exact exchange at every range, with parameters fitted to molecules."], "values": {"band_gap_by_B3LYP_in_eV": 1.29}, "structure": {"cell": {"a": 10.032, "b": 4.246, "c": 10.874}, "sites": [["Ba", "4c", 0.247, 0.25, 0.3262], ["Zn", "4c", 0.048, 0.25, 0.6172], ["Zn", "4c", 0.099, 0.25, 0.0505], ["As", "4c", 0.3504, 0.25, 0.0399], ["As", "4c", 0.4788, 0.25, 0.6595]], "relaxed_in": "r²SCAN", "starting_structure": "a measured one from the Crystallography Open Database"}, "notes_on_the_results": {"notes": ["Band gap (B3LYP): 1.29 eV, direct, at Γ. r²SCAN's own gap is 0.54 eV, and direct."]}, "run_times": {"this_calculation": ["B3LYP single point (20 atoms, 32 k-points): 28 s on 32 vCPUs (AMD EPYC)."]}}